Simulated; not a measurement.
{"formula": "AuCl3", "space_group": "P2_1/c", "property": "relaxed structure and ground state", "method": {"name": "SCAN", "program": "VASP 6.6.1", "in_general": "The crystal is relaxed with density functional theory in VASP, a plane-wave PAW code, using SCAN, a meta-GGA functional, with spin. DFT starts from a learned potential's guess (PET-MAD or PET-OMat) where that lies near the starting structure, and from the starting structure too where the guess goes far. A few collinear magnetic orders are tried wherever a moment survives, and the relaxation keeps the starting symmetry unless such an order lowers it. All this is at 0 K, for perfectly ordered crystals, without zero-point energy, spin–orbit coupling, a Hubbard U or long-range dispersion forces. VASP gives the energies, forces and stresses, and our own optimiser moves the atoms and the cell, with the stress corrected for the finite cutoff."}, "caution": "Some of these results are doubtful; see the notes after them.", "values": {"volume_Å3_per_atom": 27.3, "density_g_per_cm3": 4.61, "formation_energy_eV_per_atom": -0.459, "band_gap_eV": 1.64, "least_direct_gap_eV": 1.72, "magnetic_order": "none"}, "structure": {"cell": {"a": 6.61, "b": 11.163, "c": 6.458, "beta": 113.55}, "sites": [["Au", "4e", 0.0385, 0.0872, 0.2334], ["Cl", "4e", 0.1891, 0.6592, 0.113], ["Cl", "4e", 0.2579, 0.0045, 0.0608], ["Cl", "4e", 0.3317, 0.1706, 0.5099]], "relaxed_in": "SCAN", "starting_structure": "a measured one from the Crystallography Open Database", "before_relaxation": {"space_group": "P2_1/c", "cell": {"a": 6.57, "b": 11.04, "c": 6.44, "beta": 113.3}, "sites": [["Au", "4e", 0.0415, 0.0868, 0.2337], ["Cl", "4e", 0.18, 0.662, 0.105], ["Cl", "4e", 0.258, 0.003, 0.059], ["Cl", "4e", 0.335, 0.169, 0.509]]}}, "measured": ["Measured at an unlisted temperature: a = 6.570 Å, b = 11.040 Å, c = 6.440 Å and β = 113.30° (Clark et al., Acta Crystallographica, 1958; COD 2310075). The relaxed volume is 1.8% larger. In the measured cell, the relaxed fractional coordinates put every atom within 0.07 Å of its measured place."], "notes_on_the_results": {"notes": ["Relaxed AuCl₃: space group P2_1/c, 16 atoms in the primitive cell, 27.30 Å³ per atom, 4.61 g/cm³", "Neighbours: Au has 4 Cl (2 at 2.25, 1 at 2.34 and 1 at 2.35 Å) [AuCl₄ square, angles 85 to 92°]. Cl1 has 1 Au at 2.25 Å. Cl2 has 2 Au at 2.34 and 2.35 Å (95° apart). Cl3 has 1 Au at 2.25 Å. The shortest Au–Au distance is 3.45 Å.", "The strongest bonds, judged by their lengths, form separate Au₂Cl₆ groups, and the shortest contact between those is Au–Cl at 3.55 Å.", "DFT ends in this structure from a learned potential's guess. From the starting structure it ends in a similar one, which isn't clearly lower.", "Formation energy: −0.459 eV per atom, from fcc Au (space group Fm-3m) and Cl₂ molecules.", "Magnetism: no moments survive from a start with parallel spins.", "Band gap (SCAN): 1.64 eV, indirect, from the zone-boundary point k = (0.5, 0, 0) to a point near k = (0.43, 0, −0.56). The least direct gap is 1.72 eV, at a point near k = (0.56, 0, −0.22). Here k is in the reciprocal axes of the conventional cell."]}, "run_times": {"this_calculation": ["VASP, SCAN single point, 2 runs (16 atoms, 12 k-points, spin-polarised, light settings): 8.3 to 8.7 min each on 4 vCPUs (Intel Xeon).", "The learned potential PET-OMat, finite-difference Hessian to precondition DFT's relaxation, 5 runs (16 atoms): 10 to 12 s each on 4 vCPUs (AMD EPYC), summing to 55 s.", "VASP, SCAN relaxation, 5 runs (16 atoms): from 8.8 min (12 k-points, 10 steps) to 44 min (48 k-points, 16 steps) on 16 vCPUs (AMD EPYC), summing to 97 min.", "VASP, SCAN single point with band energies (16 atoms, 24 k-points, bands at 153 k-points): 17 min on 16 vCPUs (AMD EPYC).", "Together these used 32 vCPU-hours."]}}